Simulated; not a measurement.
{"formula": "Cu2ZnSnSe3S", "space_group": "P1", "property": "lattice thermal conductivity", "of": {"temperature_K": 300}, "method": {"name": "the phonons' Boltzmann equation with three-phonon, four-phonon and isotope scattering, and wave-like tunnelling between branches, on forces from r²SCAN", "program": "The DFT code, phono3py 4.13 and FourPhonon 1.3, with our own scripts for the force constants", "known_error": "In our test of r²SCAN near 300 K on 44 crystals that are bonded in three dimensions, it lay typically 13% above single crystals' measured values and 50% above polycrystals', and one in ten was off by a factor of 2."}, "notes": ["Se and S are ordered here on sites with like surroundings, over which a real sample may mix them at random. The conductivity is the ordered model's. Scattering by disorder is left out, so the disordered alloy's may be several times lower, above all where it mixes unlike masses.", "The conductivity is a mean over directions, for the perfect lattice as it is at 0 K, whether or not that survives to this temperature.", "The force constants were fitted to the forces in 296 randomly displaced supercells, without the long-range forces of Born charges, for which the crystal's gap in r²SCAN is too narrow.", "The strongest bonds set the cubic forces' share, which says little of a loosely held atom.", "The carriers' medians are weighted by the heat that each mode carries, and that of the free path needn't be the product of the other two. These medians follow whichever modes still carry the heat, so more scattering can raise them.", "Branches are counted from the lowest at each wavevector.", "The phonons' mesh has 1,521 wavevectors, and a listed mode's share of the heat is that of all its equivalent wavevectors together. The modes nearest Γ also stand for the longer waves that the mesh misses, so their shares, and those of the lowest frequencies, depend on the mesh. The four-phonon rates are sampled at random, so the lifetime and share of a mode that is scattered mostly that way can be far off.", "Tunnelling between branches is in the conductivity, and is left out of the shares of the heat and of the medians.", "An element's sites are numbered in the order in which the structure lists them.", "Wavevectors q are in the reciprocal axes of the conventional cell.", "The values leave out spin–orbit coupling.", "The remaining notes are on the crystal's structure and ground state.", "r²SCAN puts Cu's and Ag's filled d levels too high, so such a compound's gap is typically 0.6 to 1.1 eV too narrow, and can close."], "structure": {"cell": {"a": 5.625, "b": 5.627, "c": 6.872, "alpha": 114.05, "beta": 113.9, "gamma": 90.16}, "sites": [["Cu", "1a", 0, 0, 0], ["Cu", "1a", 0.2953, 0.7635, 0.5282], ["Zn", "1a", 0.5277, 0.4827, 0.0084], ["Sn", "1a", 0.7702, 0.2402, 0.5157], ["Se", "1a", 0.1623, 0.6411, 0.7755], ["Se", "1a", 0.3739, 0.373, 0.2542], ["Se", "1a", 0.9134, 0.8537, 0.2547], ["S", "1a", 0.6448, 0.1129, 0.7714]], "relaxed_in": "r²SCAN", "starting_structure": "a calculated one from the Materials Project"}, "values": {"conductivity_W_per_m_K": 6.3, "conductivity_by_axis_W_per_m_K": {"a": 6.0, "b": 6.3, "c": 6.7}, "isotopically_pure_conductivity_W_per_m_K": 6.3, "conductivity_in_100_nm_grains_W_per_m_K": 2.6, "conductivity_by_axis_within_one_100_nm_grain_W_per_m_K": {"a": 2.5, "b": 2.6, "c": 2.7}, "frequency_below_which_heat_is_carried_in_100_nm_grains_cm-1": {"50%": 45, "90%": 84}, "percent_of_heat_by_the_lowest_three_branches_in_100_nm_grains": 76, "lattice_thermal_diffusivity_mm2_per_s": 3.6, "isochoric_heat_capacity_MJ_per_m3_K": 1.76, "heat_carriers": {"median_free_path_nm": 220, "median_speed_km_per_s": 2.4, "median_lifetime_ps": 91, "percent_of_heat_capacity_that_carries_half_the_heat": 0.3}, "frequency_below_which_heat_is_carried_cm-1": {"50%": 28, "90%": 62}, "percent_of_heat_by_frequency_cm-1": {"0 to 20": 23, "20 to 30": 31, "30 to 40": 16, "40 to 50": 12, "50 to 60": 7, "60 to 70": 3, "70 to 80": 3, "over 80": 5}, "percent_of_heat_by_branch": {"1": 36, "2": 28, "3": 26, "4": 1, "5": 1, "6": 2, "7 to 24": 6}, "modes_that_carry_the_most_heat": [{"branch": 3, "at": "q = (0, 1/13, 0)", "equivalent_wavevectors": 2, "frequency_cm-1": 22, "speed_km_per_s": 4.4, "lifetime_ps": 200, "percent_of_heat": 3.2}, {"branch": 3, "at": "q = (1/13, 0, 0)", "equivalent_wavevectors": 2, "frequency_cm-1": 23, "speed_km_per_s": 4.4, "lifetime_ps": 180, "percent_of_heat": 3.0}, {"branch": 1, "at": "q = (0, 1/13, 0)", "equivalent_wavevectors": 2, "frequency_cm-1": 11, "speed_km_per_s": 2.6, "lifetime_ps": 440, "percent_of_heat": 2.5}, {"branch": 3, "at": "q = (0, 0, 1/9)", "equivalent_wavevectors": 2, "frequency_cm-1": 27, "speed_km_per_s": 4.0, "lifetime_ps": 150, "percent_of_heat": 2.2}, {"branch": 3, "at": "q = (0, 1/13, −1/9)", "equivalent_wavevectors": 2, "frequency_cm-1": 28, "speed_km_per_s": 4.4, "lifetime_ps": 120, "percent_of_heat": 2.2}, {"branch": 1, "at": "q = (1/13, 0, 0)", "equivalent_wavevectors": 2, "frequency_cm-1": 10, "speed_km_per_s": 2.6, "lifetime_ps": 370, "percent_of_heat": 2.1}, {"branch": 3, "at": "q = (1/13, 1/13, −1/9)", "equivalent_wavevectors": 2, "frequency_cm-1": 31, "speed_km_per_s": 4.5, "lifetime_ps": 110, "percent_of_heat": 1.9}, {"branch": 2, "at": "q = (0, 1/13, 0)", "equivalent_wavevectors": 2, "frequency_cm-1": 13, "speed_km_per_s": 2.6, "lifetime_ps": 320, "percent_of_heat": 1.9}], "heat_capacity_weighted_anharmonic_linewidth_percent_of_frequency": 2.8, "cubic_forces_at_classical_thermal_displacements_percent_of_harmonic": 22, "four_phonon_percent_of_heat_carrying_phonons_scattering": 15, "tunnelling_percent_of_conductivity": 2}, "ground_state": {"method": "r²SCAN", "program": "dft", "energy_above_hull_meV_per_atom": 16, "magnetic_order": "none"}, "notes_on_the_results": {"notes": ["The conductivity would be 18% higher without four-phonon scattering, and unchanged in the relaxation-time approximation.", "Our own correction for the longest sound waves, which phono3py's mesh samples poorly, gives 17% of the conductivity.", "The grains' walls are taken to scatter every phonon. The conductivity in grains includes 0.11 W/(m K) of tunnelling, which was calculated again with the walls' scattering added to the modes' widths. The values by axis within one grain include tunnelling.", "By the fitted force constants, the lowest optical mode at Γ is 63 cm⁻¹, with 54% of its kinetic energy on Cu (28% on Cu1 and 26% on Cu2) and 28% on Se; and the lowest mode of the waves that double the cell, at q = (1/2, 1/2, 0), is 50 cm⁻¹, with 40% of its kinetic energy on Se (20% on Se2 and 18% on Se3), 29% on Sn and 28% on Cu (25% on Cu2). A mode can be low because its atoms are heavy, so these shares needn't show which atom is held most loosely.", "A separate calculation of its harmonic spectrum, by frozen waves, found no imaginary mode at its own wavevectors."]}, "run_times": {"this_property": ["Drawing of randomly displaced supercells: 2 s on 4 vCPUs (AMD EPYC).", "r²SCAN single point, 300 runs: from 13 s (24 atoms, 40 k-points) to 66 s (40 atoms, 60 k-points) on 16 vCPUs (AMD EPYC), summing to 2.2 h.", "phono3py and FourPhonon, phonon Boltzmann transport with three-phonon scattering and randomly sampled four-phonon processes, after a fit of force constants to given forces (8 atoms, 1,521 three-phonon q-points): 18 min on 16 vCPUs (AMD EPYC).", "Together these used 39 vCPU-hours."]}}